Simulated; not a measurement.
{"formula": "BaAcAlS4", "space_group": "P2_1/m", "property": "relaxed structure and formation energy", "method": {"name": "r²SCAN+rVV10", "program": "dft", "known_error": "On compounds with a large volume per atom in our tests, it missed measured formation enthalpies by 0.06 eV per atom and volumes by 1.7% on average."}, "notes": ["A learned potential took the relaxation's first steps, and DFT finished it. No distortion of lower symmetry was looked for, except any that an order of spins or orbitals brings, so the crystal may be unstable against one.", "The values with spin–orbit coupling rest on a further run, with no atom moved. All the others leave it out.", "The hull is built from a list of measured and predicted phases of these elements, in the same method. Most of those were relaxed by a learned potential and then loosely by DFT, which in a few left the potential's cell as it was.", "A label such as S1 counts that element's sites, in the structure's order.", "The formation energy is relative to bcc Ba, fcc Al, fcc Ac and orthorhombic S₈.", "Our list of phases has no other structure of this formula, so none was compared.", "Actinium has no stable isotope, so this crystal is radioactive.", "The gap in r²SCAN+rVV10 is typically 20 to 30% too narrow, by our tests."], "values": {"formation_energy_eV_per_atom": -2.157, "energy_above_hull_meV_per_atom": 0, "cohesive_energy_eV_per_atom": 5.32, "band_gap_eV": 2.33, "gap_is_direct": false, "least_direct_gap_eV": 2.5, "density_g_per_cm3": 4.65, "volume_Å3_per_atom": 26.48, "magnetic_order": "none", "formation_energy_with_spin_orbit_eV_per_atom": -2.155, "band_gap_with_spin_orbit_eV": 2.33, "least_direct_gap_with_spin_orbit_eV": 2.5, "dimensions_of_bonding": 3, "is_polar": false, "nearest_neighbours_Å": {"Al–S": 2.23, "Ac–S": 2.99, "Ba–S": 3.15}, "neighbours": {"Ba": "8 S at 3.15 to 3.49 Å", "Al": "4 S (3 at 2.23 and 1 at 2.25 Å) [AlS₄ tetrahedron, angles 101 to 114°]", "Ac": "8 S (6 at 2.99 to 3.09 and 2 at 3.55 Å) [1 more S at 4.02 Å]", "S1": "1 Al at 2.25 Å, 3 Ac (1 at 3.02 and 2 at 3.55 Å) and 1 Ba at 3.20 Å", "S2": "1 Al at 2.23 Å, 1 Ac at 2.99 Å and 3 Ba (1 at 3.15 and 2 at 3.49 Å)", "S3": "1 Al at 2.23 Å, 2 Ac at 3.03 and 3.09 Å and 2 Ba at 3.26 and 3.30 Å"}, "shortest_distances_of_other_pairs_Å": {"Al–Ac": 3.57, "Ba–Al": 3.84}, "lowest_mixture_of_other_formulas": [{"formula": "BaAc2S4", "space_group": "I-42d", "share_of_atoms": 0.5, "formation_energy_eV_per_atom": -2.563, "structure_is_by_analogy": true}, {"formula": "BaAl2S4", "space_group": "Fddd", "share_of_atoms": 0.5, "formation_energy_eV_per_atom": -1.737, "structure_is_from": "OQMD"}], "energy_above_that_mixture_meV_per_atom": -7}, "structure": {"cell": {"a": 6.742, "b": 6.711, "c": 8.625, "beta": 108.18}, "sites": [["Ba", "2e", 0.2255, 0.25, 0.4302], ["Al", "2e", 0.7184, 0.25, 0.8029], ["Ac", "2e", 0.275, 0.25, 0.948], ["S", "2e", 0.9005, 0.25, 0.0699], ["S", "2e", 0.9161, 0.25, 0.6387], ["S", "4f", 0.5037, 0.0054, 0.246]], "relaxed_in": "r²SCAN+rVV10", "before_relaxation": {"source": "a calculated one from the Alexandria database", "space_group": "P2_1/m", "cell": {"a": 6.828, "b": 6.784, "c": 8.686, "beta": 107.73}, "sites": [["Ba", "2e", 0.228, 0.25, 0.4307], ["Al", "2e", 0.7234, 0.25, 0.8078], ["Ac", "2e", 0.2742, 0.25, 0.9474], ["S", "2e", 0.9072, 0.25, 0.072], ["S", "2e", 0.9196, 0.25, 0.6419], ["S", "4f", 0.4985, 0.0038, 0.2409]]}}, "notes_on_the_results": {"notes": ["Through its 8 S, Ba shares faces with 2 Ac, edges with 4 Ba, 3 Al and 2 Ac, and corners with 2 Ba, 2 Al and 4 Ac. Through its 4 S, Al shares edges with 3 Ba and 4 Ac, and corners with 2 Ba. Through its 8 S, Ac shares faces with 2 Ba, edges with 2 Ba, 4 Al and 4 Ac, and corners with 4 Ba and 2 Ac.", "No moments survive from a start with parallel spins.", "The band gap is indirect, from Γ to the zone-boundary point k = (0.5, 0, 0). The least direct gap lies at the zone-boundary point k = (0.5, 0, 0). Here k is in the reciprocal axes of the conventional cell."]}, "run_times": {"relaxation_and_ground_state": ["The learned potential PET-MAD, first guess at the structure, which DFT may not use (14 atoms): 20 s on 4 vCPUs (AMD EPYC).", "r²SCAN+rVV10 single point, 2 runs (14 atoms): 32 s (3×3×3 k-mesh) and 85 s (24 k-points, spin-polarised) on 4 vCPUs (Intel Xeon).", "r²SCAN+rVV10 single point (14 atoms, 96 k-points): 22 s on 16 vCPUs (Intel Xeon).", "r²SCAN+rVV10 relaxation (14 atoms, 24 k-points, 6 steps): 69 s on 16 vCPUs (Intel Xeon).", "r²SCAN+rVV10 single point with band energies, 2 runs (14 atoms, 24 k-points): 21 s (bands at 84 k-points) and 27 s (bands at 47 k-points) on 16 vCPUs (Intel Xeon).", "r²SCAN+rVV10+SOC single point with band energies (14 atoms, 3×3×3 k-mesh, bands at 13 k-points): 95 s on 16 vCPUs (Intel Xeon).", "Together these used 72 vCPU-minutes."]}}